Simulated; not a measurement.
{"series": "The ions of WF6L (L neutral), in the gas", "what_changes": "the ligand L", "about": "These values are gathered from the members' own records, and the series may have further members that aren't given here. A pair of members is compared in the methods that have both. The methods disagree on it if two put it in opposite orders, each by more than any stated margin, and it's otherwise too close to tell if one is within that margin. Signs are counted likewise. A percentage is null where the mean size is within the margin. Agreement between methods doesn't show that they're right.", "quantities": [{"quantity": "the vertical ionisation energy, in eV", "methods_and_checks": ["Single points in PySCF, in a triple-zeta basis with diffuse functions (quadruple zeta for CCSD(T)), on ωB97X-D3(BJ) structures, with a shared spin–orbit shift and, unless the value is vertical, zero-point energy. A member may never have been made. The check that follows covers only the members that are marked as within it. On 24 measured vertical ionisation energies of transition metals' compounds (d⁰ and d¹⁰ halides and oxides, metallocenes and two carbonyls), ωB97M-V is off by a mean of 0.22 eV (2.3%), which passes the limit of 5% that was set beforehand, as do its trends."], "members": [{"member": "WF6(PMe3) (L = PMe3, trimethylphosphine)", "ωB97M-V": 10.36, "PBE0-D3(BJ)": 10.14, "r²SCAN-D4": 9.89, "B2GP-PLYP-D3(BJ)": 10.3}, {"member": "WF6(NHMe2) (L = NHMe2, dimethylamine)", "ωB97M-V": 11.81, "PBE0-D3(BJ)": 11.58, "r²SCAN-D4": 11.28, "B2GP-PLYP-D3(BJ)": 11.83}, {"member": "WF6(NMe3) (L = NMe3, trimethylamine)", "ωB97M-V": 11.25, "PBE0-D3(BJ)": 11.06, "r²SCAN-D4": 10.82, "B2GP-PLYP-D3(BJ)": 11.27}, {"member": "WF6(thf) (L = thf, tetrahydrofuran)", "ωB97M-V": 11.02, "PBE0-D3(BJ)": 10.8, "r²SCAN-D4": 10.53, "B2GP-PLYP-D3(BJ)": 11.12}, {"member": "WF6(SMe2) (L = SMe2, dimethyl sulfide)", "ωB97M-V": 10.49, "PBE0-D3(BJ)": 10.36, "r²SCAN-D4": 10.18, "B2GP-PLYP-D3(BJ)": 10.49}], "agreement": {"margin": 0.05, "all methods": {"on_each_member's_sign": {"agree": 5, "disagree": 0}, "on_each_pair's_order": {"agree": 10, "disagree": 0}}, "PBE0-D3(BJ) against ωB97M-V": {"on_each_member's_sign": {"agree": 5, "disagree": 0}, "on_each_pair's_order": {"agree": 10, "disagree": 0}, "mean_difference": -0.198, "mean_absolute_difference_as_percent_of_the_mean_size": 1.8, "mean_absolute_difference_in_changes_between_members_as_percent_of_their_mean_size": 6.3}, "r²SCAN-D4 against ωB97M-V": {"on_each_member's_sign": {"agree": 5, "disagree": 0}, "on_each_pair's_order": {"agree": 10, "disagree": 0}, "mean_difference": -0.446, "mean_absolute_difference_as_percent_of_the_mean_size": 4.1, "mean_absolute_difference_in_changes_between_members_as_percent_of_their_mean_size": 13.7}, "B2GP-PLYP-D3(BJ) against ωB97M-V": {"on_each_member's_sign": {"agree": 5, "disagree": 0}, "on_each_pair's_order": {"agree": 10, "disagree": 0}, "mean_difference": 0.016, "mean_absolute_difference_as_percent_of_the_mean_size": 0.4, "mean_absolute_difference_in_changes_between_members_as_percent_of_their_mean_size": 9.3}}}, {"quantity": "the adiabatic ionisation energy, in eV", "methods_and_checks": ["Single points in PySCF, in a triple-zeta basis with diffuse functions (quadruple zeta for CCSD(T)), on ωB97X-D3(BJ) structures, with a shared spin–orbit shift and, unless the value is vertical, zero-point energy. A member may never have been made. Each ion has the lowest form that any start reached. Other isomers weren't searched for, and may lie lower. The check that follows covers only the members that are marked as within it. On 23 measured adiabatic ionisation energies of transition metals' compounds (small oxides, carbonyls, Cp compounds and three monofluorides), ωB97M-V is off by a mean of 0.22 eV (2.9%), which passes the limit of 5% that was set beforehand, as do its trends."], "members": [{"member": "WF6(PMe3) (L = PMe3, trimethylphosphine)", "note": "WF6(PMe3)⁺ has 1 stretched or broken W–F bond (3.66 Å), 1 stretched or broken W–P bond (4.55 Å) and 1 new F–P contact at a bonding distance (1.55 Å). Without the long bonds, its pieces are WF5 (Hirshfeld charge +0.07) and C3H9FP (Hirshfeld charge +0.93). So this value isn't comparable with an intact ion's.", "ωB97M-V": 7.22, "PBE0-D3(BJ)": 7.33, "r²SCAN-D4": 7.65, "B2GP-PLYP-D3(BJ)": 7.43}, {"member": "WF6(NHMe2) (L = NHMe2, dimethylamine)", "note": "WF6(NHMe2)⁺ has 1 stretched or broken W–N bond (4.35 Å). Without the long bond, its pieces are WF6 (Hirshfeld charge +0.12) and C2H7N (Hirshfeld charge +0.88). So this value isn't comparable with an intact ion's.", "ωB97M-V": 8.59, "PBE0-D3(BJ)": 8.36, "r²SCAN-D4": 8.34, "B2GP-PLYP-D3(BJ)": 8.55}, {"member": "WF6(NMe3) (L = NMe3, trimethylamine)", "note": "WF6(NMe3)⁺ has 1 stretched or broken W–N bond (4.03 Å). Without the long bond, its pieces are WF6 (Hirshfeld charge +0.09) and C3H9N (Hirshfeld charge +0.92). So this value isn't comparable with an intact ion's.", "ωB97M-V": 7.98, "PBE0-D3(BJ)": 7.73, "r²SCAN-D4": 7.71, "B2GP-PLYP-D3(BJ)": 7.97}, {"member": "WF6(thf) (L = thf, tetrahydrofuran)", "note": "WF6(thf)⁺ has 1 stretched or broken W–O bond (4.50 Å). Without the long bond, its pieces are WF6 (Hirshfeld charge +0.08) and C4H8O (Hirshfeld charge +0.92). So this value isn't comparable with an intact ion's.", "ωB97M-V": 9.27, "PBE0-D3(BJ)": 8.99, "r²SCAN-D4": 8.93, "B2GP-PLYP-D3(BJ)": 9.33}, {"member": "WF6(SMe2) (L = SMe2, dimethyl sulfide)", "note": "WF6(SMe2)⁺ has 1 stretched or broken W–S bond (3.99 Å). Without the long bond, its pieces are WF6 (Hirshfeld charge +0.09) and C2H6S (Hirshfeld charge +0.91). So this value isn't comparable with an intact ion's.", "ωB97M-V": 8.48, "PBE0-D3(BJ)": 8.38, "r²SCAN-D4": 8.35, "B2GP-PLYP-D3(BJ)": 8.45}], "agreement": {"margin": 0.05, "all methods": {"on_each_member's_sign": {"agree": 5, "disagree": 0}, "on_each_pair's_order": {"agree": 9, "disagree": 0, "too_close_to_tell": 1}}, "PBE0-D3(BJ) against ωB97M-V": {"on_each_member's_sign": {"agree": 5, "disagree": 0}, "on_each_pair's_order": {"agree": 9, "disagree": 0, "too_close_to_tell": 1}, "mean_difference": -0.15, "mean_absolute_difference_as_percent_of_the_mean_size": 2.3, "mean_absolute_difference_in_changes_between_members_as_percent_of_their_mean_size": 19.7}, "r²SCAN-D4 against ωB97M-V": {"on_each_member's_sign": {"agree": 5, "disagree": 0}, "on_each_pair's_order": {"agree": 9, "disagree": 0, "too_close_to_tell": 1}, "mean_difference": -0.112, "mean_absolute_difference_as_percent_of_the_mean_size": 3.4, "mean_absolute_difference_in_changes_between_members_as_percent_of_their_mean_size": 35.7}, "B2GP-PLYP-D3(BJ) against ωB97M-V": {"on_each_member's_sign": {"agree": 5, "disagree": 0}, "on_each_pair's_order": {"agree": 10, "disagree": 0}, "mean_difference": 0.038, "mean_absolute_difference_as_percent_of_the_mean_size": 0.8, "mean_absolute_difference_in_changes_between_members_as_percent_of_their_mean_size": 12.5}}}, {"quantity": "the adiabatic electron affinity, in eV", "methods_and_checks": ["Single points in PySCF, in a triple-zeta basis with diffuse functions (quadruple zeta for CCSD(T)), on ωB97X-D3(BJ) structures, with a shared spin–orbit shift and, unless the value is vertical, zero-point energy. A member may never have been made. Each ion has the lowest form that any start reached. Other isomers weren't searched for, and may lie lower. The check that follows covers only the members that are marked as within it. On 36 measured adiabatic electron affinities of transition metals' compounds (mostly oxides and carbonyls, with only two halides), ωB97M-V is off by a mean of 0.20 eV (9.8%), which passes the limit of 12% that was set beforehand, as do its trends."], "members": [{"member": "WF6(PMe3) (L = PMe3, trimethylphosphine)", "note": "WF6(PMe3)⁻ has 1 stretched or broken W–P bond (5.15 Å). Without the long bond, its pieces are WF6 (Hirshfeld charge -0.88) and C3H9P (Hirshfeld charge -0.12). So this value isn't comparable with an intact ion's.", "ωB97M-V": 2.87, "PBE0-D3(BJ)": 2.6, "r²SCAN-D4": 2.31, "B2GP-PLYP-D3(BJ)": 2.61}, {"member": "WF6(NHMe2) (L = NHMe2, dimethylamine)", "note": "WF6(NHMe2)⁻ has 1 stretched or broken W–N bond (4.08 Å). Without the long bond, its pieces are WF6 (Hirshfeld charge -0.88) and C2H7N (Hirshfeld charge -0.12). So this value isn't comparable with an intact ion's.", "ωB97M-V": 2.79, "PBE0-D3(BJ)": 2.6, "r²SCAN-D4": 2.24, "B2GP-PLYP-D3(BJ)": 2.6}, {"member": "WF6(NMe3) (L = NMe3, trimethylamine)", "note": "WF6(NMe3)⁻ has 1 stretched or broken W–N bond (4.97 Å). Without the long bond, its pieces are WF6 (Hirshfeld charge -0.91) and C3H9N (Hirshfeld charge -0.09). So this value isn't comparable with an intact ion's.", "ωB97M-V": 2.9, "PBE0-D3(BJ)": 2.75, "r²SCAN-D4": 2.37, "B2GP-PLYP-D3(BJ)": 2.68}, {"member": "WF6(thf) (L = thf, tetrahydrofuran)", "note": "WF6(thf)⁻ has 1 stretched or broken W–O bond (5.45 Å). Without the long bond, its pieces are WF6 (Hirshfeld charge -0.87) and C4H8O (Hirshfeld charge -0.13). So this value isn't comparable with an intact ion's.", "ωB97M-V": 3.23, "PBE0-D3(BJ)": 3.08, "r²SCAN-D4": 2.71, "B2GP-PLYP-D3(BJ)": 3.06}, {"member": "WF6(SMe2) (L = SMe2, dimethyl sulfide)", "note": "WF6(SMe2)⁻ has 1 stretched or broken W–S bond (5.19 Å). Without the long bond, its pieces are WF6 (Hirshfeld charge -0.89) and C2H6S (Hirshfeld charge -0.11). So this value isn't comparable with an intact ion's.", "ωB97M-V": 3.33, "PBE0-D3(BJ)": 3.08, "r²SCAN-D4": 2.73, "B2GP-PLYP-D3(BJ)": 3.12}], "agreement": {"margin": 0.05, "all methods": {"on_each_member's_sign": {"agree": 5, "disagree": 0}, "on_each_pair's_order": {"agree": 7, "disagree": 0, "too_close_to_tell": 3}}, "PBE0-D3(BJ) against ωB97M-V": {"on_each_member's_sign": {"agree": 5, "disagree": 0}, "on_each_pair's_order": {"agree": 7, "disagree": 0, "too_close_to_tell": 3}, "mean_difference": -0.202, "mean_absolute_difference_as_percent_of_the_mean_size": 6.7, "mean_absolute_difference_in_changes_between_members_as_percent_of_their_mean_size": 23.6}, "r²SCAN-D4 against ωB97M-V": {"on_each_member's_sign": {"agree": 5, "disagree": 0}, "on_each_pair's_order": {"agree": 8, "disagree": 0, "too_close_to_tell": 2}, "mean_difference": -0.552, "mean_absolute_difference_as_percent_of_the_mean_size": 18.3, "mean_absolute_difference_in_changes_between_members_as_percent_of_their_mean_size": 13.2}, "B2GP-PLYP-D3(BJ) against ωB97M-V": {"on_each_member's_sign": {"agree": 5, "disagree": 0}, "on_each_pair's_order": {"agree": 8, "disagree": 0, "too_close_to_tell": 2}, "mean_difference": -0.21, "mean_absolute_difference_as_percent_of_the_mean_size": 6.9, "mean_absolute_difference_in_changes_between_members_as_percent_of_their_mean_size": 14.6}}}, {"quantity": "the peak of the total cross section for ionisation by electrons, in Å²", "methods_and_checks": ["The binary-encounter-Bethe (BEB) model, on PySCF's Hartree–Fock orbitals with its threshold moved to DFT's ionisation energy, or on G₀W₀'s levels from ωB97X-D3(BJ). Both have core potentials beyond Ne. On 1 measured peak cross section of a transition metal's compound, BEB on Hartree–Fock's levels is off by 0.30 Å² (2.0%), but that is too few to judge."], "members": [{"member": "WF6(PMe3) (L = PMe3, trimethylphosphine)", "BEB on Hartree–Fock's levels": 19.1, "BEB on G₀W₀'s levels": 23.3}, {"member": "WF6(NHMe2) (L = NHMe2, dimethylamine)", "BEB on Hartree–Fock's levels": 15.6, "BEB on G₀W₀'s levels": 19.1}, {"member": "WF6(NMe3) (L = NMe3, trimethylamine)", "BEB on Hartree–Fock's levels": 17.9, "BEB on G₀W₀'s levels": 21.7}, {"member": "WF6(thf) (L = thf, tetrahydrofuran)", "BEB on Hartree–Fock's levels": 18.8, "BEB on G₀W₀'s levels": 22.9}, {"member": "WF6(SMe2) (L = SMe2, dimethyl sulfide)", "BEB on Hartree–Fock's levels": 16.6, "BEB on G₀W₀'s levels": 20.3}], "agreement": {"BEB on G₀W₀'s levels against BEB on Hartree–Fock's levels": {"on_each_member's_sign": {"agree": 5, "disagree": 0}, "on_each_pair's_order": {"agree": 10, "disagree": 0}, "mean_difference": 3.86, "mean_absolute_difference_as_percent_of_the_mean_size": 21.9, "mean_absolute_difference_in_changes_between_members_as_percent_of_their_mean_size": 19.6}}}, {"quantity": "the mean static electronic polarisability, in Å³", "methods_and_checks": ["ωB97M-V without its VV10 term, in PySCF, with all electrons in x2c-TZVPPall and diffuse functions. The polarisability is the electronic part alone, from the dipole in small static fields. The check that follows covers only the members that are marked as within it. On 16 measured polarisabilities (of hydrides, halides, three metallocenes and OsO4), ωB97M-V is off by a mean of 0.31 Å³ (3.6%), which passes the limit of 6% that was set beforehand, as do its trends."], "members": [{"member": "WF6(PMe3) (L = PMe3, trimethylphosphine)", "ωB97M-V": 16.6}, {"member": "WF6(NHMe2) (L = NHMe2, dimethylamine)", "ωB97M-V": 12.3}, {"member": "WF6(NMe3) (L = NMe3, trimethylamine)", "ωB97M-V": 14.1}, {"member": "WF6(thf) (L = thf, tetrahydrofuran)", "ωB97M-V": 14.5}, {"member": "WF6(SMe2) (L = SMe2, dimethyl sulfide)", "ωB97M-V": 14.3}]}]}